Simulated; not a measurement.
{"formula": "Ti8GeSi7", "space_group": "P-1", "property": "pair of antisites", "of": {"defect": "Ge and Si on each other's sites", "charge": 0}, "method": {"name": "r²SCAN supercell, relaxed in a fixed cell", "program": "dft", "known_error": "It wasn't checked against measurement; in seven tests a larger cell changed it by up to 0.34 eV, and may change it by more where the two atoms aren't neighbours or leave their sites."}, "notes": ["Two nearby atoms of unlike elements, from among Ge, Si and Ti, were exchanged in a supercell of 64 atoms that repeats every 9.8 Å, and all atoms were relaxed in the fixed cell.", "An element's sites are numbered in the order in which the structure lists them."], "structure": {"cell": {"a": 8.227, "b": 8.233, "c": 8.837, "alpha": 110.16, "beta": 110.12, "gamma": 105.11}, "sites": [["Ti", "2i", 0.0361, 0.2114, 0.3754], ["Ti", "2i", 0.0871, 0.405, 0.1279], ["Ti", "2i", 0.1625, 0.8411, 0.3771], ["Ti", "2i", 0.2143, 0.0393, 0.1246], ["Ti", "2i", 0.2862, 0.4585, 0.872], ["Ti", "2i", 0.3359, 0.6592, 0.6243], ["Ti", "2i", 0.4129, 0.0894, 0.8751], ["Ti", "2i", 0.4608, 0.2888, 0.6227], ["Ge", "2i", 0.2594, 0.7118, 0.1248], ["Si", "2i", 0.0121, 0.4679, 0.625], ["Si", "2i", 0.0934, 0.1368, 0.8748], ["Si", "2i", 0.1565, 0.112, 0.625], ["Si", "2i", 0.2382, 0.7831, 0.8725], ["Si", "2i", 0.344, 0.3869, 0.3751], ["Si", "2i", 0.4068, 0.3622, 0.1249], ["Si", "2i", 0.49, 0.0353, 0.3773]], "relaxed_in": "r²SCAN", "starting_structure": "an ordered model of a disordered alloy, made by putting other elements into a structure from the Materials Project or the Crystallography Open Database and relaxing it with the learned potential PET-OMat"}, "values": {"energy_to_exchange_two_nearby_atoms_eV": -0.01}, "ground_state": {"method": "r²SCAN", "program": "dft", "energy_above_hull_meV_per_atom": 8, "magnetic_order": "none"}, "notes_on_the_results": {"notes": ["The cheapest pair is Ge–Si1 (4.00 Å), whose exchange takes −0.01 eV. Since that is below zero, the crystal is lower with some atoms exchanged than in this order.", "The mean distance to the atoms that were nearest to each site goes from 2.55 to 2.52 Å with Si on Ge's site (5 Ti and 2 Si, which end at 2.40 to 2.58 Å) and from 2.53 to 2.56 Å with Ge on Si1's site (5 Ti and 2 Si).", "A learned potential (PET-OMat) gave DFT its first guesses, and found no other low minimum by pushing the atoms around this pair, leaving aside any in which it goes back. Also relaxed: Ge–Si7 (2.46 Å), at the same energy; Ge–Si1 (3.64 Å), 0.01 eV higher; Ge–Si4 (2.46 Å), 0.01 eV higher; Ge–Si2 (3.45 Å), 0.02 eV higher; Ge–Si6 (3.40 Å), 0.02 eV higher; Ge–Si5 (4.06 Å), 0.03 eV higher; Ge–Si3 (4.11 Å), 0.03 eV higher. Further pairs were relaxed only with that potential, which puts Si7–Ti8 (2.57 Å), Si7–Ti6 (2.56 Å), Si7–Ti4 (2.60 Å) and 98 more higher, though it can misrank them."]}, "run_times": {"this_property": ["The learned potential PET-OMat, relaxations of a supercell with an antisite pair (64 atoms, 109 defect positions): 77 s on 16 vCPUs (Intel Xeon).", "r²SCAN relaxation in a fixed cell, 9 runs (64 atoms, 16 k-points): from 34 s to 54 s (both of those: 3 steps) on 16 vCPUs (AMD EPYC), summing to 6.3 min.", "r²SCAN single point, 24 runs (64 atoms): from 63 s (16 k-points, spin-polarised) to 7.3 min (144 k-points) on 16 vCPUs (AMD EPYC), summing to 55 min.", "r²SCAN single point (32 atoms, 288 k-points): 4 s on one H100 GPU.", "r²SCAN single point (32 atoms, 32 k-points): 25 s on 4 vCPUs (Intel Xeon 6975P-C).", "Together these used 17 vCPU-hours and 4 s of an H100.", "Its runs, timed or not, include those on the perfect crystal."]}}